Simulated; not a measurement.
{"formula": "AmB4O8", "space_group": "C2/c", "property": "relaxed structure and formation energy", "method": {"name": "r²SCAN", "program": "dft", "known_error": "On compounds of Pa to Cm in our tests, with or without rVV10, it missed over 50 measured formation enthalpies by 0.07 to 0.08 eV per atom and 147 volumes by 2.2% on average."}, "notes": ["DFT took every step of the relaxation. No distortion of lower symmetry was looked for, except any that an order of spins or orbitals brings, so the crystal may be unstable against one.", "The values with spin–orbit coupling rest on a further run, with no atom moved and the spins started along c. All the others leave it out. With Pa to Cm we haven't tested the coupling's effect on the formation energy against measurement, and it can differ much between functionals and between programs.", "The hull is built from a list of measured and predicted phases of these elements, in the same method. Most of those were relaxed by a learned potential and then loosely by DFT, which in a few left the potential's cell as it was.", "In our tests the cohesive energies of Th to Cm missed by up to 1 eV per atom.", "The density takes Am's mass number as 243.", "A label such as B1 counts that element's sites, in the structure's order.", "Our list of phases has no other structure of this formula, so none was compared.", "Nearly all the compounds of Am from which the hull is built are copies of like elements' compounds, so a missing competing phase is likelier than usual.", "A partly filled 5f shell has several states in r²SCAN, and a calculation can end in one that is up to 0.1 eV per atom above the lowest, with another gap and another ranking of the magnetic orders. In our tests against measurement, r²SCAN bound trivalent americium too weakly, by about 0.8 eV for each Am atom, and tetravalent by 0.4. So it can make americium divalent where it really isn't.", "The moments on americium are the spins alone, without the orbital moment, which opposes the spin and is usually as large or larger. The real moments on americium, and their order, may be quite different, or they may vanish.", "Americium has no stable isotope, so this crystal is radioactive.", "Its two gaps alone don't show whether spin–orbit coupling has inverted the bands.", "With spin–orbit coupling a gap in r²SCAN is usually too narrow, unless the bands are inverted, so it needn't be nearer the real one than the gap without.", "r²SCAN can choose the wrong magnetic order, or give one to a crystal that really has none."], "caution": "Some of these results are doubtful; see the notes after them.", "structure": {"cell": {"a": 15.791, "b": 4.232, "c": 7.263, "beta": 113.63}, "sites": [["Am", "4e", 0, 0.1501, 0.25], ["B", "8f", 0.1404, 0.3096, 0.9984], ["B", "8f", 0.1947, 0.2004, 0.7053], ["O", "8f", 0.0518, 0.2232, 1.0011], ["O", "8f", 0.1317, 0.1959, 0.8039], ["O", "8f", 0.1538, 0.3542, 0.5138], ["O", "8f", 0.2167, 0.1409, 0.1691]], "relaxed_in": "r²SCAN", "before_relaxation": {"source": "a guess, made by putting other elements into another crystal's structure, with its cell estimated from like compounds, by learned potentials and a fit to DFT's volumes", "space_group": "C2/c", "cell": {"a": 15.883, "b": 4.212, "c": 7.247, "beta": 114.1}, "sites": [["Am", "4e", 0, 0.1578, 0.25], ["B", "8f", 0.1392, 0.3114, 0.9955], ["B", "8f", 0.1946, 0.1962, 0.7042], ["O", "8f", 0.051, 0.2259, 0.9959], ["O", "8f", 0.1313, 0.1923, 0.8016], ["O", "8f", 0.1536, 0.3499, 0.5105], ["O", "8f", 0.2166, 0.1446, 0.169]]}}, "values": {"formation_energy_eV_per_atom": -2.654, "energy_above_hull_meV_per_atom": 16, "cohesive_energy_eV_per_atom": 6.48, "band_gap_eV": 0.54, "gap_is_direct": false, "least_direct_gap_eV": 0.57, "density_g_per_cm3": 6.19, "volume_Å3_per_atom": 8.55, "magnetic_order": "ferromagnetic", "kind_of_order_is_decided_in_this_method": false, "net_moment_μB_per_formula_unit": 5.0, "formation_energy_with_spin_orbit_eV_per_atom": -2.674, "band_gap_with_spin_orbit_eV": 0.28, "dimensions_of_bonding": 3, "is_polar": false, "nearest_neighbours_Å": {"B–O": 1.43, "Am–O": 2.28}, "neighbours": {"Am": "8 O at 2.28 to 2.57 Å [2 more O at 3.14 Å]", "B1 and B2": "4 O at 1.43 to 1.53 Å", "O1": "1 B at 1.45 Å and 2 Am at 2.28 and 2.30 Å", "O2 and O3": "2 B at 1.43 to 1.45 Å (121 to 132° apart) and 1 Am at 2.44 to 2.57 Å", "O4": "3 B (1 at 1.49, 1 at 1.52 and 1 at 1.53 Å)"}, "shortest_distances_of_other_pairs_Å": {"Am–Am": 3.85}, "lowest_mixture_of_other_formulas": [{"formula": "B2O3", "space_group": "P3_121", "share_of_atoms": 0.769, "formation_energy_eV_per_atom": -2.544, "structure_is_from": "the Materials Project"}, {"formula": "AmO2", "space_group": "Fm-3m", "share_of_atoms": 0.231, "formation_energy_eV_per_atom": -3.092}], "energy_above_that_mixture_meV_per_atom": 16}, "notes_on_the_results": {"notes": ["Through its 8 O, Am shares edges with 2 Am and 2 B, and corners with 8 B. Through its 4 O, B1 shares an edge with 1 Am, and corners with 2 Am and 4 B (B–O–B 115 to 132°). Through its 4 O, B2 shares corners with 2 Am and 6 B (B–O–B 115 to 132°).", "The formation energy is relative to distorted double hcp Am (antiferromagnetic in r²SCAN, unlike the real metal), α-rhombohedral B and O₂ molecules.", "The relaxed crystal is itself among the listed phases, one built by analogy with a form of ThB₄O₈.", "The magnetic order is undecided, since the lowest states are too close to rank with confidence.", "The gap depends on the order: in r²SCAN and on the same k-points, another state, with opposed spins and no net moment, has a gap that is 0.06 eV wider.", "The band gap is indirect, from a point near k = (1, 0.31, 0) to a point near k = (0.08, 0.15, 0). Both edges of the gap belong to the majority spin. The least direct gap within one spin lies at a point near k = (1, 0.23, 0). r²SCAN puts the filled 5f levels of americium too high and the empty ones too low, so the real gap may be much wider than r²SCAN's, as it was by 1.5 to 2 eV in our tests of three dioxides. Here k is in the reciprocal axes of the conventional cell."]}, "run_times": {"relaxation_and_ground_state": ["r²SCAN single point, 18 runs (spin-polarised): from 20 s (26 atoms, 48 k-points) to 2.2 min (104 atoms, 40 k-points, light settings) on 16 vCPUs, summing to 16 min.", "r²SCAN relaxation (26 atoms, 80 k-points, spin-polarised, 9 steps): 3.6 min on 16 vCPUs (Intel Xeon).", "r²SCAN single point with band energies, 4 runs (26 atoms, spin-polarised): from 27 s (60 k-points, bands at 18 k-points) to 89 s (200 k-points, bands at 43 k-points) on 16 vCPUs (Intel Xeon), summing to 4.0 min.", "r²SCAN+SOC single point with band energies, 2 runs (26 atoms, 60 k-points): 4.0 min (bands at 18 k-points) and 14 min (with a search for the band edges over many further k-points) on 16 vCPUs (Intel Xeon).", "Together these used 11 vCPU-hours."]}}